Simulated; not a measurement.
{"formula": "K2PbO3", "space_group": "P6_3/mcm", "property": "electric field gradients and quadrupole couplings", "method": {"name": "r²SCAN", "program": "dft", "known_error": "In our tests on 74 crystals, 83 quadrupole couplings of various elements lay typically 10% from the measured ones, and within 25% four times in five, though small ones can be far off."}, "notes": ["The gradients are for atoms at rest. Vzz is the tensor's principal value of largest size. A coupling is the size of eQVzz/h, for the isotope's tabulated quadrupole moment Q (Stone, IAEA, INDC(NDS)-0833, 2021). A site's number counts its element's sites in the structure's order.", "Spin–orbit coupling is left out, which can move the gradients at and beside Pb. In our tests it moved some heavy elements' by next to nothing, and Bi's in Bi₂Se₃ by over half.", "We haven't compared a gradient at Pb with measurement, so the known error doesn't cover it.", "The remaining notes are on the crystal's structure and ground state.", "The measured crystal that matches it was made under high pressure, and may be only metastable at normal pressure.", "The gap in r²SCAN is typically 20 to 30% too narrow, by our tests."], "caution": "Some of these results are doubtful; see the notes after them.", "structure": {"cell": {"a": 6.014, "c": 12.405}, "sites": [["K", "2b", 0, 0, 0], ["K", "6g", 0.3113, 0, 0.25], ["Pb", "4d", "1/3", "2/3", 0], ["O", "12k", 0.3867, 0, 0.6001]], "relaxed_in": "r²SCAN", "starting_structure": "a measured one from the Crystallography Open Database"}, "values": {"sites": {"K1": {"Vzz_1e21_V_per_m2": 3.51, "asymmetry": 0.0, "Vzz_axis": "along c", "isotope": "39K", "quadrupole_coupling_size_MHz": 5.12, "highest_NQR_line_MHz": 2.56}, "K2": {"Vzz_1e21_V_per_m2": -4.03, "asymmetry": 0.38, "Vzz_axis": "along c", "isotope": "39K", "quadrupole_coupling_size_MHz": 5.88, "highest_NQR_line_MHz": 3.01}, "Pb": {"Vzz_1e21_V_per_m2": 5.32, "asymmetry": 0.0}, "O": {"Vzz_1e21_V_per_m2": -9.06, "asymmetry": 0.82, "isotope": "17O", "quadrupole_coupling_size_MHz": 5.61, "highest_NQR_line_MHz": 1.53}}}, "ground_state": {"method": "r²SCAN", "program": "dft", "energy_above_hull_meV_per_atom": 0, "magnetic_order": "none"}, "notes_on_the_results": {"notes": ["Where the asymmetry is near 1, Vzz's sign and axis say little.", "The remaining notes are on the crystal's structure and ground state.", "Learned potentials relaxed some other structures of this formula and put them higher, and DFT didn't calculate them, so one may still be lower."]}, "run_times": {"this_property": ["r²SCAN single point with electric field gradients (24 atoms, 108 k-points): 15 s on 4 vCPUs (AMD EPYC)."]}}